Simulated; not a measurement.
{"formula": "HoNi2Si2", "space_group": "I4/mmm", "property": "phonon-limited electrical resistivity", "method": {"name": "Harmonic phonons and their coupling to the electrons by linear response in r²SCAN, without spin–orbit coupling, and then the Boltzmann equation, whose result our own script scales to the converged plasma energy", "program": "our DFT code", "known_error": "In our tests it gave 0.35 to 1.6 times the measured resistivities of 37 compounds, and typically 0.85 times, but no crystal in those tests has 4f moments."}, "notes": ["The mesh of phonons stands for a supercell 11 Å wide. The electrons' smearing of 0.4 eV, with which the phonons were calculated, can hide a weak charge-density wave. For the sums over the Fermi surface, the phonons and their coupling were interpolated onto a much denser mesh.", "The resistivity that is given without an axis is the inverse of the conductivity's mean over directions, the mean free path is a mean too, and the plasma energy a root mean square.", "Spin fluctuations are left out, and if they are strong here they would add to the resistivity. The 4f moments of Ho, which would scatter the carriers too, are left out.", "In our tests on 20 superconductors, λ in r²SCAN was typically 1.5 times the value inferred from experiment.", "The remaining notes are on the crystal's structure and ground state.", "Ho is calculated as trivalent, with its 4f electrons held in the core, so their moment and levels are left out. Its PAW file is pslibrary's, regenerated with an added f projector that was set by agreement with VASP."], "caution": "Some of these results are doubtful; see the notes after them.", "structure": {"cell": {"a": 3.929, "c": 9.461}, "sites": [["Ho", "2a", 0, 0, 0], ["Ni", "4d", 0, 0.5, 0.25], ["Si", "4e", 0, 0, 0.3728]], "relaxed_in": "r²SCAN", "starting_structure": "a calculated one from the Materials Project"}, "values": {"resistivity_300K_microohm_cm": 17, "resistivity_by_axis_300K_microohm_cm": {"a": 21, "c": 12}, "resistivity_rise_300K_percent_per_K": 0.38, "resistivity_77K_microohm_cm": 2.4, "resistivity_of_8nm_wire_along_best_of_three_axes_300K_microohm_cm": 19, "current_weighted_mean_free_path_300K_nm": 7.0, "drude_lifetime_300K_fs": 11, "electronic_thermal_conductivity_by_wiedemann_franz_300K_W_per_m_K": 44, "plasma_energy_eV": 5.1, "plasma_energy_by_axis_eV": {"a": 4.7, "c": 6.0}, "root_mean_square_fermi_speed_1e6_m_per_s": 0.47, "states_of_both_spins_at_fermi_level_per_eV_per_atom": 0.68, "electron_phonon_coupling_lambda": 0.43, "transport_electron_phonon_coupling": 0.49, "phonon_energy_below_which_half_of_the_transport_coupling_lies_meV": 18, "phonon_energy_below_which_half_of_the_resistivity_at_77K_lies_meV": 15}, "ground_state": {"method": "r²SCAN", "program": "our DFT code", "energy_above_hull_meV_per_atom": 0, "magnetic_order_without_4f_moments": "none"}, "notes_on_the_results": {"notes": ["The density of states is averaged over much less than 0.1 eV, and a mean over that range differs from it.", "In μΩ cm, the resistivity is 1207 times the transport coupling, λ_tr, over the square of the plasma energy in eV, times 0.93 for how fully 300 K excites the phonons, and times 0.82 for the rest: the current favours the states that scatter least, and the bands change within kT of the Fermi level. The rise with temperature and the value at 77 K are by Ziman's formula, which at 77 K lay 10 to 80% above the full Boltzmann equation in our tests.", "The wire is a square one along c, the best of three directions at right angles, whose walls scatter every electron diffusely. Wires in other directions may differ: in our two tests on cubic metals, they gave up to 7% more in NiAl, and about twice as much in ReO₃.", "The mean free path isn't scaled to the converged plasma energy, and its convergence with the mesh for the Fermi surface wasn't checked. With an eighth of the points on the mesh for the Fermi surface, the resistivity comes out within 1%, and the wire's differs by under 1%. The density of states on the mesh for the Fermi surface is 8% above the converged one, so λ is probably about as much too high. The figure that is given for the states at the Fermi level is the converged one, and not the mesh's. There were 2 runs, in which the phonons' mesh, the k-points and the Fermi surface's mesh stood for supercells of the following widths. At 11, 33 and 89 Å, the Fermi surface wasn't well resolved, and λ was 0.43. The run at 11, 33 and 134 Å gave this result. The phonons' own mesh wasn't refined. At q = (0.5, 0, 0.5) in the reciprocal axes of the cell that is given, where a distortion would double the primitive cell, the phonons are merely interpolated, so an instability there could be missed."]}, "run_times": {"this_property": ["Our DFT code, r²SCAN single point, 2 runs (5 atoms): 4 s (128 k-points) and 11 s (1,200 k-points) on 4 vCPUs (Intel Xeon).", "Our DFT code, r²SCAN relaxation (5 atoms, 512 k-points, 5 steps): 9 s on 4 vCPUs (AMD EPYC).", "Our DFT code, r²SCAN DFPT electron–phonon coupling with its ground state, Boltzmann resistivity and Eliashberg equations (5 atoms, 432 k-points, 16-point q-mesh, 8,192-point fine k- and q-mesh): 38 min on 16 vCPUs (AMD EPYC).", "Our DFT code, r²SCAN DFPT electron–phonon coupling with its ground state, Boltzmann resistivity and Eliashberg equations (5 atoms, 432 k-points, 16-point q-mesh, 27,648-point fine k- and q-mesh): 32 min on 60 vCPUs (Intel Xeon).", "Together these used 42 vCPU-hours."]}}